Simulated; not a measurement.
{"formula": "AgNiSe2", "space_group": "R-3m", "property": "band gap", "method": {"name": "HSE06, without phonons or spin–orbit coupling", "program": "dft", "known_error": "In our tests HSE06 left no gap in two magnets that are measured to have one of about 1 eV or more."}, "notes": ["The calculation keeps the crystal's symmetry, so it could miss a gap that needs orbitals or charges to order, or atoms to pair.", "The remaining notes are on the crystal's structure and ground state.", "Without a U, r²SCAN can turn an insulating sulfide or selenide with moments into a metal, as r²SCAN did GaV₄S₈ in our tests, though most such metals had no gap in HSE06 either.", "r²SCAN can give a metal moments that are too large, or that the real one lacks, and can choose the wrong order."], "caution": "The crystal's structure or ground state is in some doubt; see the notes after the results.", "values": {"band_gap_eV": 0.0, "sizes_of_the_largest_moments_within_atomic_spheres_μB": {"Ni": 1.16}}, "structure": {"cell": {"a": 3.566, "c": 22.641}, "sites": [["Ag", "3a", 0, 0, 0], ["Ni", "3b", 0, 0, 0.5], ["Se", "6c", 0, 0, 0.11]], "relaxed_in": "r²SCAN", "starting_structure": "a calculated one from the Alexandria database"}, "ground_state": {"method": "r²SCAN", "program": "dft", "energy_above_hull_meV_per_atom": 61, "band_gap_eV": 0.0, "magnetic_order": "antiferromagnetic"}, "notes_on_the_results": {"notes": ["The remaining notes are on the crystal's structure and ground state.", "The Ni ions lie on a symmetry axis and, by a rough count from the net moment, may have their d level partly filled, and no run started from a Jahn–Teller distortion that alternates from ion to ion. So r²SCAN could have missed a gap that needs such a distortion, or an order of the orbitals or charges."]}, "run_times": {"this_property": ["HSE06 single point with band energies, 2 runs (8 atoms, 121 k-points, bands at 6 k-points, spin-polarised): 2.0 to 2.3 min each on 16 vCPUs (Intel Xeon).", "PBEsol+U single point, 6 runs (8 atoms, 16 k-points, spin-polarised): 7 to 18 s each on 4 vCPUs (Intel Xeon), summing to 69 s.", "PBEsol+U search for the lowest filling of the orbitals (8 atoms, 16 k-points, spin-polarised, light settings): 6 s on 4 vCPUs (Intel Xeon).", "Together these used 74 vCPU-minutes."]}}